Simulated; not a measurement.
{"formula": "LiCaAlF6", "space_group": "P-31c", "property": "relaxed structure and ground state", "method": {"name": "optB86b-vdW", "program": "VASP 6.6.1", "in_general": "The crystal is relaxed with density functional theory in VASP, a plane-wave PAW code, using optB86b-vdW, a nonlocal van der Waals functional, with spin. DFT starts from a learned potential's guess (PET-MAD or PET-OMat) where that lies near the starting structure, and from the starting structure too where the guess goes far. A few collinear magnetic orders are tried wherever a moment survives, and the relaxation keeps the starting symmetry unless such an order lowers it. All this is at 0 K, for perfectly ordered crystals, without zero-point energy, spin–orbit coupling or a Hubbard U. VASP gives the energies, forces and stresses, and our own optimiser moves the atoms and the cell, with the stress corrected for the finite cutoff."}, "structure": {"cell": {"a": 5.025, "c": 9.635}, "sites": [["Li", "2c", "1/3", "2/3", 0.25], ["Ca", "2b", 0, 0, 0], ["Al", "2d", "2/3", "1/3", 0.25], ["F", "12i", 0.028, 0.375, 0.6423]], "relaxed_in": "optB86b-vdW", "starting_structure": "a measured one from the Crystallography Open Database", "before_relaxation": {"space_group": "P-31c", "cell": {"a": 5.007, "c": 9.642}, "sites": [["Li", "2c", "1/3", "2/3", 0.25], ["Ca", "2b", 0, 0, 0], ["Al", "2d", "2/3", "1/3", 0.25], ["F", "12i", 0.0311, 0.3769, 0.6434]]}}, "values": {"volume_Å3_per_atom": 11.71, "density_g_per_cm3": 2.96, "formation_energy_eV_per_atom": -3.73, "band_gap_eV": 7.89, "least_direct_gap_eV": 7.92, "magnetic_order": "none"}, "measured": ["Measured at an unlisted temperature: a = 5.007 Å and c = 9.642 Å (Crystallography Reports 38, 446, 1993; COD 9012618). The relaxed volume is 0.7% larger. In the measured cell, the relaxed fractional coordinates put every atom within 0.02 Å of its measured place."], "notes_on_the_results": {"notes": ["Relaxed LiCaAlF₆: space group P-31c, 18 atoms in the primitive cell, 11.71 Å³ per atom, 2.96 g/cm³", "Neighbours: Li has 6 F at 2.01 Å [LiF₆ octahedron, angles 77 to 96°]. Ca has 6 F at 2.28 Å [CaF₆ octahedron]. Al has 6 F at 1.83 Å [AlF₆ octahedron]. F has 1 Al at 1.83 Å, 1 Li at 2.01 Å and 1 Ca at 2.28 Å. The shortest Li–Al distance is 2.90 Å, Li–Ca 3.77 Å and Ca–Al 3.77 Å.", "Formation energy: −3.730 eV per atom, from bcc Li (space group Im-3m), fcc Ca (space group Fm-3m), fcc Al (space group Fm-3m) and F₂ molecules.", "Magnetism: no moments survive from a start with parallel spins.", "Band gap (optB86b-vdW): 7.89 eV, indirect, from a point near k = (0.25, 0.17, 0) to Γ. The least direct gap is 7.92 eV, at Γ. Here k is in the reciprocal axes of the conventional cell."]}, "run_times": {"this_calculation": ["VASP, optB86b-vdW single point, 2 runs (18 atoms): 52 s (32 k-points, spin-polarised, light settings) and 61 s (108 k-points) on 32 vCPUs (AMD EPYC).", "The learned potential PET-OMat, finite-difference Hessian to precondition DFT's relaxation (18 atoms): 11 s on 4 vCPUs (AMD EPYC).", "VASP, optB86b-vdW relaxation (18 atoms, 32 k-points, 3 steps): 78 s on 32 vCPUs (AMD EPYC).", "VASP, optB86b-vdW single point with band energies (18 atoms, 48 k-points, bands at 76 k-points): 88 s on 32 vCPUs (AMD EPYC).", "Together these used 2.5 vCPU-hours."]}}